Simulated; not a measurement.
{"formula": "Pb2Se5", "space_group": "P1", "property": "surface energy and band edges", "of": {"face": "(1 0 0)", "terminations": ["2 Se, with Se at 2.11 Å beneath it as cut", "Se, with Pb at 1.73 Å beneath it as cut"]}, "method": {"name": "r²SCAN+rVV10 on a slab", "program": "dft"}, "notes": ["The cut parts a slightly buckled plane of atoms, and a face that ends in the whole plane can have very different values.", "The cut breaks 10.7 Pb–Se (3.03 to 3.22 Å) bonds per nm², for the two new faces together.", "The slab's two sides differ, so its energy and stress are their means, and any pair of numbers is in the order of the terminations.", "The slab is bare and stoichiometric. A learned potential (PET-OMat) chose its cut.", "The values leave out spin–orbit coupling.", "The remaining notes are on the crystal's structure and ground state.", "The ground state's two gaps alone don't show whether spin–orbit coupling has inverted the bands.", "Without spin–orbit coupling, the gap in r²SCAN+rVV10 of a compound of Pb, Bi or Po can be far wider than the real one, as it is in PbTe and Bi₂Te₃."], "caution": "Some of these results are doubtful; see the notes after them.", "values": {"mean_surface_energy_J_per_m2": null, "ionisation_energy_eV": null, "electron_affinity_eV": null}, "structure": {"cell": {"a": 5.412, "b": 6.06, "c": 6.213, "alpha": 95.35, "beta": 94.67, "gamma": 106.42}, "sites": [["Pb", "1a", 0, 0, 0], ["Pb", "1a", 0.2205, 0.483, 0.4666], ["Se", "1a", -0.0156, -0.0627, 0.4948], ["Se", "1a", 0.1411, 0.5626, 0.99], ["Se", "1a", 0.5566, 0.5569, 0.8929], ["Se", "1a", 0.5732, 0.246, 0.2475], ["Se", "1a", 0.5778, 1.0054, 0.5402]], "relaxed_in": "r²SCAN+rVV10", "starting_structure": "a calculated one from the Alexandria database", "slab": {"atoms": 28, "thickness_A": 20.6, "surface_cell": {"a": 6.06, "b": 6.21, "gamma": 95.4}}}, "ground_state": {"method": "r²SCAN+rVV10", "program": "dft", "energy_above_hull_meV_per_atom": 88, "magnetic_order": "none"}, "notes_on_the_results": {"notes": ["As cut, the slab seems to have an electric field inside, from a polar cut or from charge that passes between its sides, and it wasn't relaxed. Another termination of this face needn't have one. Such a field tilts a slab's levels, and makes its energy depend on its thickness. So its figures are unreliable, and none is given as a value.", "The remaining notes are on the crystal's structure and ground state.", "The crystal's relaxation moved far from the starting structure."], "on_the_method": {"known_error": "None applies, since it gives no value."}}, "run_times": {"this_property": ["The learned potential PET-OMat, first guess at the structure, which DFT may not use (7 atoms): 11 s on 4 vCPUs (AMD EPYC).", "The learned potential PET-OMat, screening and relaxations of candidate slabs, 5 runs (at most 128 atoms): from 52 s (1 face) to 2.4 min (12 faces) on 16 vCPUs, summing to 6.3 min.", "r²SCAN+rVV10 single point, 30 runs: from 5 s (7 atoms, 180 k-points) to 5.5 min (84 atoms, 10 k-points, cell with vacuum) on 16 vCPUs, summing to 36 min.", "r²SCAN+rVV10 single point, 5 runs: from 11 s (7 atoms, 180 k-points) to 25 s (7 atoms, 990 k-points) on 16 vCPUs, summing to 86 s.", "r²SCAN+rVV10 single point (7 atoms, 1,080 k-points): 85 s on 4 vCPUs (AMD EPYC 9R45).", "r²SCAN+rVV10 relaxation in a fixed cell (28 atoms, 12 k-points, cell with vacuum, 9 steps): 81 s on 16 vCPUs (Intel Xeon).", "r²SCAN+rVV10 relaxation in a fixed cell, 5 runs (cell with vacuum): from 61 s (21 atoms, 16 k-points, 9 steps) to 5.4 min (84 atoms, 8 k-points, 12 steps) on 16 vCPUs, summing to 13 min.", "HSE06 single point with band energies (7 atoms, 80 k-points, bands at 8 k-points): 53 s on 16 vCPUs (Intel Xeon).", "HSE06 single point with band energies, 2 runs (7 atoms, 80 k-points): 31 s (bands at 14 k-points) and 38 s (bands at 15 k-points) on 16 vCPUs (AMD EPYC).", "r²SCAN+rVV10 single point with band energies, 2 runs (7 atoms, bands at 1 k-point): 18 s (80 k-points) and 23 s (112 k-points) on 4 vCPUs (Intel Xeon).", "r²SCAN+rVV10 single point with band energies (84 atoms, 10 k-points, bands at 11 k-points, cell with vacuum): 7.1 min on 16 vCPUs (Intel Xeon).", "HSE06 single point (21 atoms, 16 k-points, cell with vacuum): 3.2 min on 16 vCPUs (Intel Xeon).", "Together these used 19 vCPU-hours.", "These runs were for 10 cuts of its faces together."]}}